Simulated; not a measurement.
{"formula": "MnCr2S4", "space_group": "C2/m", "property": "orbital make-up of the electronic states", "method": {"name": "r²SCAN, with Löwdin's projections of the states", "program": "our DFT code", "known_error": "In our tests on 61 crystals, our DFT code and VASP agreed within 0.05 eV on a centre and 1 point on a share nine times in ten, but another choice of orbitals often changes a share by 10 to 60% of itself, and typically moves a centre by 0.1 eV, or by 0.3 for an early metal's d and 0.7 for a metal's p."}, "notes": ["Our DFT code projects the states on free atoms' orbitals, made orthogonal by Löwdin's method, and our own script averages over energy, so counts and shares are approximate.", "A shell's centre is the mean energy of the middle 80% of its filled states, over all its element's atoms, and its marks are the means around their 10% and 90% points. Its count includes its share of the bonds, so a formally empty shell has one too.", "Energies are from the valence-band top, and states are counted down to −12 eV, or −17 for Cr 3d and S 3p. A shell may have gaps between its marks, so its centre is a mean and needn't be a level. Weight in a distant band can pull a mark far out, and the centre too.", "The shares of the highest filled and the lowest empty state are means over any states that are degenerate with them. Those within 0.3 eV can differ, since a flatter band nearby can outweigh that state.", "The rest of the states lies in shells that aren't named, such as most elements' outer s, or in no orbital, as between the atoms. Most metals' empty p shells aren't projected on, so their neighbours' counts and shares take in part of that weight.", "The remaining notes are on the crystal's structure and ground state.", "A real form can lie above another if it is made at high pressure or temperature. DFT can also misrank two forms, as r²SCAN puts rutile above anatase, and hcp Co above bcc.", "r²SCAN can choose the wrong magnetic order, or give one to a crystal that really has none."], "caution": "The crystal's structure or ground state is in some doubt; see the notes after the results.", "values": {"filled_shells": {"Mn 3d": {"electrons_per_atom": 5.3, "centre_eV": -3.27, "lower_mark_eV": -4.9, "upper_mark_eV": -1.3}, "Cr 3d": {"electrons_per_atom": 4.7, "centre_eV": -2.7, "lower_mark_eV": -6.0, "upper_mark_eV": -1.2}, "S 3p": {"electrons_per_atom": 4.8, "centre_eV": -3.64, "lower_mark_eV": -5.7, "upper_mark_eV": -1.3}}, "shares_within_0.3_eV_of_the_valence_band_top_percent": {"S 3p": 57, "Mn 3d": 24, "Cr 3d": 14, "the rest": 5}, "shares_within_0.3_eV_of_the_conduction_band_bottom_percent": {"Cr 3d": 49, "Mn 3d": 21, "S 3p": 20, "the rest": 10}, "shares_of_the_highest_filled_state_percent": {"S 3p": 62, "Mn 3d": 25, "Cr 3d": 9, "the rest": 4}, "shares_of_the_lowest_empty_state_percent": {"Cr 3d": 58, "S 3p": 18, "Mn 3d": 12, "the rest": 13}}, "structure": {"cell": {"a": 13.149, "b": 3.504, "c": 5.971, "beta": 117.55}, "sites": [["Mn", "2a", 0, 0, 0], ["Cr", "4i", 0.2571, 0, 0.2411], ["S", "4i", 0.1299, 0, 0.7982], ["S", "4i", 0.3597, 0, 0.6995]], "relaxed_in": "r²SCAN", "starting_structure": "a calculated one from the Materials Project"}, "ground_state": {"method": "r²SCAN", "program": "our DFT code", "energy_above_hull_meV_per_atom": 32, "magnetic_order": "antiferromagnetic"}, "notes_on_the_results": {"notes": ["The remaining notes are on the crystal's structure and ground state.", "The crystal lies 32 meV per atom above another structure of this formula, a measured one (COD 9012044) in space group Fd-3m.", "Without a U, the gap in r²SCAN of a compound with moments on an open d shell can be several times too narrow."]}, "run_times": {"this_property": ["Our DFT code, r²SCAN single point with density of states (14 atoms, 9×9×9 k-mesh, 17×17×17 k-mesh for the density of states, spin-polarised): 3.2 min on 16 vCPUs (AMD EPYC)."]}}